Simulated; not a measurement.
{"formula": "Na2S2O7", "space_group": "P-1", "property": "phonon spectrum", "method": {"name": "harmonic phonons by finite displacements in r²SCAN", "program": "The DFT code for the forces and phonopy 4.13 for the interpolation, with our own scripts for the force constants and sums", "known_error": "In our tests of r²SCAN on insulators without moments, the highest optical frequency at Γ, without any longitudinal shift, was typically 1.3% from the measured one (91 crystals) and the entropy at 298 K 1.2% (62), with nine in ten within about 6 and 4%, but one soft polar mode was 30% too low."}, "notes": ["The force constants are from frozen waves at 8 distinct wavevectors, on a superlattice that is at least 13 Å across.", "The LO–TO splitting is from Born charges and ε∞ found by perturbation theory with r²SCAN.", "The optical frequencies at Γ are without the shift of the longitudinal modes.", "The sums over the modes are given whether or not the crystal survives to each temperature, and leave out anharmonicity and thermal expansion.", "An instability between the calculated wavevectors could be missed, as could a weak one to a uniform strain.", "The Debye temperature is that of a Debye spectrum with the same mean frequency, and can lie far from the usual one, which rests on the sound waves.", "The dispersion's lines are in the reciprocal axes of the conventional cell, and run from Γ up to the wave that doubles the primitive cell. A point with * is interpolated, which is least sure for the lowest branches, and can make a real mode imaginary. At ζ = 0 the longitudinal modes have their shift for that direction.", "Wavevectors q are in the reciprocal axes of the conventional cell.", "The remaining notes are on the crystal's structure and ground state.", "The gap in r²SCAN is typically 20 to 30% too narrow, by our tests."], "values": {"has_imaginary_modes": false, "highest_frequency_cm-1": 1347, "optical_frequencies_at_gamma_cm-1": [60, 64, 82, 89, 94, 98, 104, 108, 110, 118, 122, 125, 143, 155, 162, 162, 163, 174, 181, 194, 197, 200, 203, 204, 209, 248, 253, 322, 327, 338, 339, 344, 353, 449, 450, 509, 510, 545, 547, 551, 554, 564, 566, 579, 596, 644, 647, 712, 723, 763, 766, 1046, 1047, 1097, 1103, 1242, 1244, 1265, 1275, 1280, 1292, 1294, 1299], "highest_longitudinal_frequency_at_gamma_cm-1": 1347, "frequencies_at_zone_boundary_cm-1": {"q = (0, 0, 1/2)": [36, 54, 61, 68, 70, 79, 84, 96, 104, 107, 115, 116, 121, 125, 140, 142, 148, 150, 162, 170, 172, 173, 192, 194, 202, 202, 207, 213, 250, 251, 317, 319, 341, 344, 349, 352, 451, 454, 509, 510, 546, 548, 550, 555, 559, 579, 595, 615, 647, 648, 721, 723, 764, 826, 1046, 1059, 1098, 1102, 1243, 1244, 1267, 1280, 1282, 1286, 1302, 1313], "q = (1/2, 1/2, 1/2)": [41, 70, 72, 77, 86, 87, 107, 109, 113, 119, 122, 124, 133, 133, 145, 146, 150, 161, 164, 166, 171, 175, 183, 183, 188, 193, 216, 223, 231, 241, 319, 320, 337, 341, 345, 352, 452, 454, 509, 512, 546, 549, 554, 555, 560, 585, 591, 595, 645, 647, 711, 736, 770, 772, 1046, 1050, 1098, 1102, 1235, 1244, 1260, 1264, 1281, 1302, 1305, 1344], "q = (1/2, 0, 1/2)": [44, 61, 70, 80, 88, 89, 103, 104, 109, 109, 125, 127, 127, 135, 139, 140, 146, 155, 161, 161, 170, 176, 178, 178, 188, 195, 216, 222, 247, 253, 318, 319, 335, 346, 347, 350, 450, 455, 507, 513, 545, 548, 554, 560, 578, 584, 584, 593, 644, 648, 725, 728, 770, 775, 1048, 1048, 1098, 1102, 1241, 1243, 1269, 1269, 1282, 1293, 1308, 1330], "q = (0, 1/2, 0)": [48, 48, 58, 67, 73, 74, 94, 96, 101, 104, 112, 123, 129, 133, 140, 142, 146, 154, 156, 168, 179, 186, 194, 199, 202, 205, 214, 220, 223, 238, 322, 330, 337, 345, 346, 352, 449, 450, 507, 513, 548, 550, 557, 557, 565, 568, 596, 598, 644, 647, 716, 725, 765, 773, 1046, 1048, 1098, 1102, 1238, 1264, 1270, 1278, 1286, 1291, 1305, 1326], "q = (1/2, 0, 0)": [50, 54, 58, 74, 78, 91, 98, 100, 111, 112, 116, 125, 127, 133, 136, 146, 151, 151, 166, 167, 173, 174, 184, 188, 189, 197, 208, 223, 247, 254, 322, 324, 340, 340, 343, 354, 448, 450, 510, 513, 548, 550, 555, 562, 563, 566, 581, 592, 646, 648, 716, 725, 763, 782, 1047, 1048, 1100, 1102, 1243, 1245, 1261, 1269, 1278, 1300, 1312, 1340], "q = (1/2, 1/2, 0)": [53, 59, 71, 75, 92, 97, 107, 108, 115, 120, 123, 128, 132, 133, 137, 143, 145, 151, 161, 168, 172, 174, 180, 187, 195, 200, 217, 219, 229, 243, 324, 326, 339, 343, 346, 354, 449, 449, 509, 511, 545, 547, 553, 557, 560, 582, 587, 591, 646, 647, 713, 727, 757, 786, 1048, 1048, 1098, 1101, 1236, 1245, 1260, 1264, 1276, 1301, 1324, 1334], "q = (0, 1/2, 1/2)": [55, 62, 66, 68, 80, 83, 87, 91, 102, 112, 123, 124, 127, 129, 130, 144, 152, 153, 165, 172, 175, 177, 190, 194, 204, 205, 213, 215, 225, 233, 318, 323, 339, 341, 344, 351, 452, 453, 508, 512, 547, 549, 553, 556, 580, 580, 590, 591, 646, 649, 712, 734, 766, 796, 1049, 1051, 1099, 1102, 1238, 1245, 1269, 1271, 1291, 1304, 1306, 1311]}, "dispersion_cm-1": {"(ζ, 0, 0)": {"ζ = 0": [0, 0, 0, 60, 64, 82, 89, 94, 98, 104, 108, 110, 118, 122, 129, 147, 155, 162, 162, 163, 179, 181, 195, 200, 202, 204, 209, 234, 253, 255, 322, 327, 338, 339, 345, 353, 449, 450, 509, 514, 547, 551, 554, 554, 564, 566, 579, 596, 645, 647, 715, 723, 766, 776, 1046, 1048, 1099, 1103, 1243, 1244, 1265, 1275, 1292, 1292, 1299, 1343], "ζ = 1/4*": [29, 39, 59, 67, 69, 83, 91, 96, 106, 108, 109, 117, 123, 125, 134, 144, 149, 156, 166, 170, 175, 178, 190, 194, 199, 201, 205, 230, 250, 254, 322, 326, 339, 340, 344, 354, 448, 450, 510, 513, 547, 551, 554, 558, 563, 567, 580, 594, 645, 648, 715, 724, 764, 779, 1046, 1048, 1100, 1102, 1243, 1245, 1263, 1270, 1282, 1299, 1306, 1342], "ζ = 1/2": [50, 54, 58, 74, 78, 91, 98, 100, 111, 112, 116, 125, 127, 133, 136, 146, 151, 151, 166, 167, 173, 174, 184, 188, 189, 197, 208, 223, 247, 254, 322, 324, 340, 340, 343, 354, 448, 450, 510, 513, 548, 550, 555, 562, 563, 566, 581, 592, 646, 648, 716, 725, 763, 782, 1047, 1048, 1100, 1102, 1243, 1245, 1261, 1269, 1278, 1300, 1312, 1340]}, "(0, ζ, 0)": {"ζ = 0": [0, 0, 0, 60, 64, 82, 89, 94, 98, 104, 110, 112, 118, 122, 127, 147, 155, 162, 162, 167, 180, 181, 195, 200, 200, 204, 206, 209, 253, 270, 322, 327, 338, 339, 346, 353, 449, 450, 509, 510, 547, 551, 554, 560, 565, 566, 596, 598, 644, 647, 716, 723, 766, 774, 1046, 1049, 1097, 1103, 1244, 1263, 1265, 1280, 1284, 1292, 1299, 1330], "ζ = 1/4*": [29, 31, 53, 64, 71, 81, 90, 96, 100, 103, 111, 112, 120, 125, 136, 142, 148, 160, 164, 167, 179, 184, 194, 199, 201, 203, 207, 212, 242, 257, 322, 328, 337, 342, 346, 352, 449, 450, 508, 512, 548, 550, 556, 560, 563, 568, 596, 598, 644, 647, 716, 724, 765, 774, 1046, 1049, 1097, 1103, 1241, 1264, 1267, 1280, 1284, 1294, 1300, 1328], "ζ = 1/2": [48, 48, 58, 67, 73, 74, 94, 96, 101, 104, 112, 123, 129, 133, 140, 142, 146, 154, 156, 168, 179, 186, 194, 199, 202, 205, 214, 220, 223, 238, 322, 330, 337, 345, 346, 352, 449, 450, 507, 513, 548, 550, 557, 557, 565, 568, 596, 598, 644, 647, 716, 725, 765, 773, 1046, 1048, 1098, 1102, 1238, 1264, 1270, 1278, 1286, 1291, 1305, 1326]}, "(0, 0, ζ)": {"ζ = 0": [0, 0, 0, 60, 64, 82, 89, 98, 99, 104, 110, 115, 118, 122, 128, 144, 155, 162, 162, 163, 181, 188, 196, 200, 203, 204, 209, 209, 248, 253, 322, 327, 338, 339, 347, 353, 449, 450, 509, 510, 547, 551, 554, 564, 566, 578, 596, 616, 645, 647, 718, 723, 766, 825, 1046, 1059, 1098, 1103, 1244, 1247, 1265, 1280, 1287, 1292, 1299, 1300], "ζ = 1/4*": [23, 37, 54, 60, 66, 83, 92, 94, 101, 107, 107, 111, 119, 127, 131, 143, 149, 155, 164, 169, 176, 186, 192, 197, 200, 203, 205, 215, 249, 252, 320, 322, 339, 343, 346, 353, 450, 452, 509, 510, 546, 548, 555, 558, 564, 578, 595, 616, 646, 648, 721, 722, 765, 826, 1046, 1059, 1098, 1102, 1244, 1245, 1269, 1275, 1286, 1289, 1299, 1309], "ζ = 1/2": [36, 54, 61, 68, 70, 79, 84, 96, 104, 107, 115, 116, 121, 125, 140, 142, 148, 150, 162, 170, 172, 173, 192, 194, 202, 202, 207, 213, 250, 251, 317, 319, 341, 344, 349, 352, 451, 454, 509, 510, 546, 548, 550, 555, 559, 579, 595, 615, 647, 648, 721, 723, 764, 826, 1046, 1059, 1098, 1102, 1243, 1244, 1267, 1280, 1282, 1286, 1302, 1313]}}, "density_of_states": {"bin_width_cm-1": 100, "percent_of_modes": [11, 27, 7, 9, 3, 15, 3, 6, 0, 0, 5, 2, 9, 3]}, "mean_frequency_cm-1": 478, "mean_frequency_by_element_cm-1": {"Na": 168, "S": 670, "O": 512}, "debye_temperature_of_the_mean_frequency_K": 918, "widest_gap_cm-1": 207, "branch_groups": [{"branches": 30, "range_cm-1": [0, 274], "kinetic_energy_percent": {"O": 49, "Na": 39, "S": 12}}, {"branches": 6, "range_cm-1": [317, 354], "kinetic_energy_percent": {"O": 88, "S": 11}}, {"branches": 2, "range_cm-1": [448, 455], "kinetic_energy_percent": {"O": 99}}, {"branches": 2, "range_cm-1": [506, 514], "kinetic_energy_percent": {"O": 94}}, {"branches": 8, "range_cm-1": [544, 623], "kinetic_energy_percent": {"O": 73, "S": 26}}, {"branches": 2, "range_cm-1": [644, 649], "kinetic_energy_percent": {"O": 75, "S": 25}}, {"branches": 2, "range_cm-1": [710, 736], "kinetic_energy_percent": {"O": 68, "S": 32}}, {"branches": 2, "range_cm-1": [757, 839], "kinetic_energy_percent": {"O": 78, "S": 22}}, {"branches": 2, "range_cm-1": [1046, 1064], "kinetic_energy_percent": {"O": 96}}, {"branches": 2, "range_cm-1": [1097, 1103], "kinetic_energy_percent": {"O": 84, "S": 16}}, {"branches": 8, "range_cm-1": [1235, 1347], "kinetic_energy_percent": {"O": 55, "S": 45}}], "zero_point_energy_meV_per_atom": 89.0, "vibrational_free_energy_meV_per_atom": {"50 K": 89, "100 K": 87, "200 K": 76, "298 K": 58, "600 K": -27, "1000 K": -191}, "vibrational_entropy_J_per_K_mol_atoms": {"50 K": 2.0, "100 K": 6.3, "200 K": 14.0, "298 K": 20.0, "600 K": 33.5, "1000 K": 45.0}, "isochoric_heat_capacity_J_per_K_mol_atoms": {"50 K": 4.0, "100 K": 8.6, "200 K": 13.6, "298 K": 16.7, "600 K": 21.4, "1000 K": 23.4}, "isochoric_specific_heat_at_298_K_J_per_g_K": 0.828, "mean_on_site_force_constant_N_per_m": {"Na": 44, "S": 1262, "O": 388}, "rms_displacement_along_one_axis_at_298_K_Å": {"Na": 0.147, "S": 0.107, "O": 0.136}, "rms_displacement_along_one_axis_at_0_K_Å": {"Na": 0.072, "S": 0.047, "O": 0.067}, "rms_displacement_by_axis_at_298_K_Å": {"Na": {"a": 0.141, "b": 0.153, "c": 0.149}, "S": {"a": 0.107, "b": 0.107, "c": 0.109}, "O": {"a": 0.137, "b": 0.137, "c": 0.137}}}, "measured": ["Measured: standard entropy 202.1 J/(mol K) (298 K)."], "structure": {"cell": {"a": 6.751, "b": 6.818, "c": 6.861, "alpha": 83.57, "beta": 62.97, "gamma": 83.66}, "sites": [["Na", "2i", 0.1184, 0.1655, 0.255], ["Na", "2i", 0.2712, 0.3616, 0.6749], ["S", "2i", 0.2336, 0.6596, 0.2501], ["S", "2i", 0.3581, 0.8587, 0.8134], ["O", "2i", 0.0845, 0.8291, 0.35], ["O", "2i", 0.1161, 0.5101, 0.2172], ["O", "2i", 0.2061, 0.74, 0.7912], ["O", "2i", 0.2645, 0.0526, 0.8917], ["O", "2i", 0.3777, 0.5842, 0.3492], ["O", "2i", 0.4159, 0.739, 0.0096], ["O", "2i", 0.4183, 0.1437, 0.3639]], "relaxed_in": "r²SCAN", "starting_structure": "a measured one from the Crystallography Open Database"}, "ground_state": {"method": "r²SCAN", "program": "dft", "energy_above_hull_meV_per_atom": 0, "magnetic_order": "none"}, "notes_on_the_results": {"notes": ["The zone's boundary is listed only where a wave doubles the cell. The softest mode there has 54% of its kinetic energy on O, 28% on Na and 18% on S. O moves furthest."]}, "run_times": {"this_property": ["r²SCAN single point, 298 runs: from 6 s (22 atoms, 4×4×4 k-mesh) to 26 s (44 atoms, 32 k-points) on 16 vCPUs (AMD EPYC), summing to 90 min.", "r²SCAN DFPT permittivity and Born charges with their ground state (22 atoms, 36 k-points, further k-points of its own for the field's response): 20 s on 16 vCPUs (AMD EPYC).", "phonopy, phonon spectrum and thermal properties from given force constants (22 atoms): 11 s on 4 vCPUs (AMD EPYC).", "phonopy, phonon density of states from given force constants (22 atoms): 5 s on 4 vCPUs (AMD EPYC).", "phonopy, phonon dispersion from given force constants (22 atoms): 1 s on 4 vCPUs (AMD EPYC).", "Together these used 24 vCPU-hours."]}}